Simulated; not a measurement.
{"kind": "a ferroelectric domain wall in a random alloy", "material": "Al₀.₈₇₀La₀.₁₃₀N", "phase": "wurtzite (P6₃mc), whose non-polar parent has flat hexagonal layers. That phase is assumed, and needn't be the stable one, nor switch in practice", "condition": "on its own relaxed lattice", "wall": "180° wall on (10-10), the zigzag inversion boundary IDB*", "method": "Plane-wave PAW DFT at 0 K, with no applied field and no zero-point energy, in the DFT code, whose builds are named with the runs below. The main method is r²SCAN+rVV10, on whose forces the structures were relaxed. The periodic cell has 216 sites and two walls, and is 25 Å long. It holds one random arrangement (number 1), with the guests spread evenly over the planes, and its lattice is the single domain's, relaxed in the host's shape. The wall's energy is the mean of four walls, from two cells in which the domains have changed places, so that the alloy's local preference for either domain cancels. One wall was then put at four places, 2.8 Å apart, which climbing elastic bands join, with the wall held flat, so that all the rows of atoms in one plane reverse together. A wall that moves row by row meets lower barriers. The learned potential PET-MAD proposed starts and steps. It relaxed 6 shaken copies of each single domain, 11 of each place of the wall and several starting paths for each band, and DFT tried the lowest. A copy of a single domain in which a row had reversed wasn't counted, though in a rich alloy one can be lower. The values in r²SCAN, PBEsol, LDA and HSE06 are single points on the main method's structures, stretched as each one's lattice of the pure host is, which tend to agree better than separate relaxations would. In a rich alloy the pure host's stretch leaves the other methods under stress. The DFT code's energies are on a shifted 2×2×1 k-mesh, at a cutoff of 540 eV (510 in HSE06). Its search for lower electronic states was on for each of those points, which were closed shells, without spin.", "numerical_checks": "One arrangement in a small cell is only a sample. Along one series of AlScN the wall's energy strayed from a smooth trend by up to about 20%. Barriers hold only for the cell that is named, since in AlN eight lone defects' effects on one changed by 100% of their mean size, on average, in a cell of twice the area.", "series": ["The 180° wall on (10-10), the zigzag inversion boundary IDB*, in AlN alloyed with La, in arrangement 1, changing the share of its Al that is replaced", "The 180° wall on (10-10), the zigzag inversion boundary IDB*, in AlN with about 12% of its Al replaced, in arrangement 1, changing the guests"], "lab_check": "No measured barrier or binding energy was found, nor any directly measured wall energy, so those are unchecked. The main method met five of six marks on walls' structure and gap, which were set beforehand. At GaN's (10-10) wall one domain's Ga layers lie 7.5 pm along c from the other's N layers, against a measured 8 ± 1 (7% less), and the wall expands by 4.7 pm, against 0 ± 4, which is the miss (1.7% of the planes' spacing; Labat et al., doi:10.1021/acsnano.5b03857). That plane is lower than (11-20), as is seen. The gap there is unchanged within 0.4%, where luminescence suggests a fall of 0.55% (arXiv:1607.04036). That met its mark only barely, so small changes of a gap shouldn't be trusted. In GaN with 31% Sc, the steps between facing columns are 2% larger for the metals, and 15% smaller for N, than those imaged in a film that its authors modelled at that share (arXiv:2312.08645).", "doubts": ["Some of these results are doubtful; see the notes after them."], "wall_energy_mJ_per_m2": {"r²SCAN+rVV10": 198, "r²SCAN": 186, "PBEsol": 183, "LDA": 197, "HSE06": 181}, "mean_barrier_of_the_three_steps_in_both_directions_mJ_per_m2": {"r²SCAN+rVV10": 564, "r²SCAN": 561, "PBEsol": 510, "LDA": 537, "HSE06": 558}, "agreement": "The methods agree on the sign of the wall's energy, and span 9% of the largest value. The methods agree on the sign of the mean barrier to one step of the wall, and span 10% of the largest value.", "frame": "The wall lies in the xy plane, with the domain A above it and B below, and a step moves it upwards, so that B grows. From the non-polar parent, A's cations are shifted against its anions towards +x, and B's towards −x, and at a 90° wall both towards +z as well. A row is a line of atoms along x.", "steps": [{"band": 1, "cations_in_the_rows_that_reverse": {"Al": 11, "La": 1}, "barrier_upwards_and_downwards_eV": {"r²SCAN+rVV10": [2.998, 3.189], "r²SCAN": [2.998, 3.2], "PBEsol": [2.713, 2.916], "LDA": [2.814, 3.007], "HSE06": [2.97, 3.201]}}, {"band": 2, "cations_in_the_rows_that_reverse": {"Al": 10, "La": 2}, "barrier_upwards_and_downwards_eV": {"r²SCAN+rVV10": [3.399, 3.788], "r²SCAN": [3.398, 3.766], "PBEsol": [3.069, 3.437], "LDA": [3.174, 3.566], "HSE06": [3.366, 3.734]}}, {"band": 3, "cations_in_the_rows_that_reverse": {"Al": 11, "La": 1}, "barrier_upwards_and_downwards_eV": {"r²SCAN+rVV10": [3.753, 3.83], "r²SCAN": [3.732, 3.801], "PBEsol": [3.453, 3.47], "LDA": [3.572, 3.628], "HSE06": [3.714, 3.739]}}], "in_r²SCAN+rVV10": {"lattice_Å": {"a": 3.215, "c": 5.148}, "shift_between_the_domains_as_a_share_of_the_pure_host's": 1.031, "wall's_area_in_the_cell_Å2": 99.3, "pure_host's_wall_energy_mJ_per_m2": 257, "bonds_and_charges": {"about": "An ion's neighbours are the counter-ions within 1.27 times the mean of its three shortest bonds.", "in_a_single_domain": {"Al": {"ions_by_number_of_neighbours": {"4": 92, "5": 2}, "shortest_mean_longest_bond_Å": [1.801, 1.92, 2.42], "least_and_most_Bader_charge": [2.47, 2.5]}, "N": {"least_and_most_Bader_charge": [-2.51, -1.86]}, "La": {"ions_by_number_of_neighbours": {"4": 9, "5": 5}, "shortest_mean_longest_bond_Å": [2.224, 2.358, 2.931], "least_and_most_Bader_charge": [1.74, 1.87]}}, "within_2.9_Å_of_the_walls": {"Al": {"ions_by_number_of_neighbours": {"4": 41}, "shortest_mean_longest_bond_Å": [1.797, 1.909, 2.099], "least_and_most_Bader_charge": [2.47, 2.5]}, "N": {"least_and_most_Bader_charge": [-2.5, -2.12]}, "La": {"ions_by_number_of_neighbours": {"4": 3, "5": 4}, "shortest_mean_longest_bond_Å": [2.24, 2.369, 2.868], "least_and_most_Bader_charge": [1.77, 1.87]}}}}, "gap_on_the_k-mesh,_which_misses_Γ,_in_a_single_domain_and_with_the_walls_eV": {"r²SCAN+rVV10": [3.01, 3.0], "HSE06": [3.83, 3.83]}, "structure_in_r²SCAN+rVV10": {"about": "The atoms within 2.9 Å of the plane where the domains were joined, in Å.", "cell": [[10.296, 0.0, 0.0], [0.0, 9.645, 0.0], [0.199, 1.633, 25.104]], "atoms": ["Al -0.403 6.303 -1.846", "N 2.873 6.405 -1.658", "Al -0.301 0.104 -1.895", "N 2.742 -0.005 -1.707", "Al -0.377 3.253 -1.846", "N 2.843 3.293 -1.830", "Al 4.748 6.380 -1.720", "N 8.033 6.059 -1.927", "Al 4.712 0.062 -1.691", "N 8.168 0.346 -2.023", "Al 4.756 3.206 -1.844", "N 8.004 3.210 -1.936", "Al 2.199 7.971 -0.929", "N 0.117 8.021 -0.990", "Al 2.136 1.736 -1.006", "N 0.228 1.663 -1.011", "Al 2.288 4.816 -0.873", "N 0.329 4.806 -0.920", "La 7.546 8.100 -0.994", "N 5.153 8.050 -0.821", "Al 7.394 1.702 -1.043", "N 5.412 1.657 -0.903", "Al 7.220 4.643 -1.065", "N 5.287 4.773 -0.955", "Al 0.367 7.985 0.992", "N 2.221 7.792 0.885", "Al 0.259 1.722 0.914", "N 2.114 1.998 0.817", "Al 0.511 4.802 1.013", "N 2.412 4.815 1.016", "Al 5.500 8.041 1.090", "N 7.393 8.175 1.309", "Al 5.647 1.633 0.972", "N 7.596 1.559 0.845", "Al 5.373 4.687 0.931", "N 7.231 4.372 0.750", "La 2.874 9.756 1.806", "N -0.175 9.673 1.896", "Al 2.923 3.267 1.879", "N -0.325 3.289 1.871", "Al 2.940 6.382 1.857", "N 0.083 6.392 1.951", "Al 8.103 9.759 1.896", "N 5.149 9.715 1.855", "Al 8.068 3.094 1.778", "N 4.830 3.120 1.879", "La 8.064 6.108 1.913", "N 4.898 6.370 1.856"]}, "notes_on_the_results": {"doubts": ["As those two cells relaxed, 1 of their 108 rows moved by over a third of a reversal, so the walls aren't all flat."]}, "run_times": ["r²SCAN+rVV10 relaxation of the unit cell, with starts or steps proposed by the learned potential PET-MAD, and its Berry phases (4 atoms): 26 s on 8 vCPUs (AMD EPYC).", "r²SCAN+rVV10 relaxations and elastic bands of a clean wall in the DFT code, with starts or steps proposed by the learned potential PET-MAD (36 atoms): 259 s on 8 vCPUs (AMD EPYC).", "r²SCAN+rVV10 single points, with a search for lower electronic states (36 atoms): 39 s on 8 vCPUs (AMD EPYC).", "r²SCAN+rVV10 relaxations of the alloy's two single domains, in the DFT code, with starts or steps proposed by the learned potential PET-MAD (216 atoms): 511 s on 16 vCPUs (AMD EPYC).", "r²SCAN+rVV10 relaxations of the alloy with the wall at one place, in the DFT code, with starts or steps proposed by the learned potential PET-MAD, 5 runs (216 atoms): 193 to 312 s each on 16 vCPUs (AMD EPYC).", "r²SCAN+rVV10 elastic bands of one step of the wall, in the DFT code, with starts or steps proposed by the learned potential PET-MAD, 3 runs (216 atoms): 2,012 to 2,172 s each on 16 vCPUs (AMD EPYC, Intel Xeon).", "r²SCAN+rVV10 single points, with a search for lower electronic states (216 atoms): 585 s on 16 vCPUs (AMD EPYC).", "r²SCAN relaxation of the unit cell, with starts or steps proposed by the learned potential PET-MAD, and its Berry phases (4 atoms): 22 s on 8 vCPUs (AMD EPYC).", "r²SCAN single points, with a search for lower electronic states (216 atoms): 477 s on 16 vCPUs (AMD EPYC).", "PBEsol relaxation of the unit cell, with starts or steps proposed by the learned potential PET-MAD, and its Berry phases (4 atoms): 20 s on 8 vCPUs (AMD EPYC).", "PBEsol single points, with a search for lower electronic states (216 atoms): 318 s on 16 vCPUs (AMD EPYC).", "LDA relaxation of the unit cell, with starts or steps proposed by the learned potential PET-MAD, and its Berry phases (4 atoms): 17 s on 8 vCPUs (AMD EPYC).", "LDA single points, with a search for lower electronic states (216 atoms): 226 s on 16 vCPUs (AMD EPYC).", "HSE06 relaxation of the unit cell, with starts or steps proposed by the learned potential PET-MAD (4 atoms): 19 s on 8 vCPUs (AMD EPYC).", "HSE06 single points, with a search for lower electronic states (216 atoms): 144 s on one H200."]}